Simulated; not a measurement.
{"formula": "Sr2CrF8", "space_group": "C2/m", "property": "magnetic ground state among collinear orders", "method": {"name": "r²SCAN+U (U = 1 eV on Cr)", "program": "dft", "known_error": "On oxides and halides with a U in our tests, it told rightly whether a magnet has a net moment or is an antiferromagnet in 158 of 184, missed measured ordered moments by 0.3 μB on average, and gave an order to 10 of 11 that really have none. Its competing phases and elements may have used any of our builds. Put on one zero, their energies agreed within 0.13 meV per atom in nine of ten, but about one magnetic run in fifty ended in another state."}, "notes": ["The moments are spins alone, and a site's is that within a sphere whose radius is about 0.4 of its atom's shortest bond.", "In our tests on five chlorides and bromides, the gap in r²SCAN with a U was up to 1.5 eV too narrow. We have tested no fluoride, whose gap may be several eV too narrow."], "caution": "Some of these results are doubtful; see the notes after them.", "values": {"magnetic_order": "ferromagnetic", "kind_of_order_is_decided_in_this_method": false, "net_moment_μB_per_formula_unit": 2.0, "magnetisation_T": 0.14, "site_moments_μB": {"Cr": 1.62}, "list_of_orders": [{"order": "spins opposed in all of the Cr–Cr pairs at 4.68 Å and none at 6.22 Å", "energy_meV_per_magnetic_atom": -0.3}, {"order": "spins opposed in all of the Cr–Cr pairs at 4.68 Å and half at 6.22 Å", "energy_meV_per_magnetic_atom": -0.3}, {"order": "spins opposed in all of the Cr–Cr pairs at 4.68 Å and all at 6.22 Å", "energy_meV_per_magnetic_atom": -0.3}, {"order": "parallel spins", "energy_meV_per_magnetic_atom": 0}]}, "structure": {"cell": {"a": 9.916, "b": 7.504, "c": 4.685, "beta": 110.28}, "sites": [["Sr", "4i", 0.3366, 0, 0.6396], ["Cr", "2a", 0, 0, 0], ["F", "4i", 0.1114, 0, 0.7732], ["F", "4i", 0.4062, 0, 0.1901], ["F", "8j", 0.12, 0.171, 0.2487]], "relaxed_in": "r²SCAN+U (U = 1 eV on Cr)", "starting_structure": "a calculated one from the Alexandria database"}, "ground_state": {"method": "r²SCAN+U", "program": "dft", "energy_above_hull_meV_per_atom": 17}, "notes_on_the_results": {"notes": ["By their coarse meshes of k-points, the list's energies can be several meV off.", "The lowest orders that were compared lie within 1 meV per magnetic atom of each other, so in this method the crystal would order only below about 10 K, if at all, unless other pairs of spins couple more strongly.", "The magnetic order is undecided, since the lowest states are too close to rank with confidence. One of them has opposed spins and no net moment, and the values are for another.", "No state is clearly lower than this one, of those found from seven collinear starts. The list's distances and energies, per Cr, are from rougher runs with fewer k-points, on the structure relaxed from parallel spins. With the full k-points, and relaxed only where that promised a gain, the best other state lies 0.3 meV per Cr lower. That is so slight that parallel spins are shown by convention. The gap depends on the order: in r²SCAN+U and on the same k-points, another state, with opposed spins and no net moment, has a gap that is 0.14 eV wider. The list leaves out further states, from 0.0 up.", "The electrons with a U may settle in several states, and this is the lowest that a search found in this cell."]}}